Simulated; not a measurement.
{"formula": "Li2Ba4Cd3P6", "space_group": "Cmcm", "property": "electric field gradients and quadrupole couplings", "method": {"name": "r²SCAN+rVV10", "program": "dft", "known_error": "In our tests on 74 crystals, 83 quadrupole couplings of various elements lay typically 10% from the measured ones, and within 25% four times in five, though small ones can be far off."}, "notes": ["The gradients are for atoms at rest. Vzz is the tensor's principal value of largest size. A coupling is the size of eQVzz/h, for the isotope's tabulated quadrupole moment Q (Stone, IAEA, INDC(NDS)-0833, 2021). A site's number counts its element's sites in the structure's order."], "caution": "The crystal's structure or ground state is in some doubt; see the notes after the results.", "structure": {"cell": {"a": 4.475, "b": 19.804, "c": 16.812}, "sites": [["Li", "4c", 0, 0.0639, 0.25], ["Li", "4c", 0, 0.3514, 0.25], ["Ba", "8f", 0, 0.3282, 0.5683], ["Ba", "8f", 0, 0.4845, 0.1221], ["Cd", "4c", 0, 0.2047, 0.25], ["Cd", "8f", 0, 0.15, 0.6256], ["P", "4c", 0, 0.6214, 0.25], ["P", "4c", 0, 0.9309, 0.25], ["P", "8f", 0, 0.0563, 0.0107], ["P", "8f", 0, 0.2814, 0.1188]], "relaxed_in": "r²SCAN+rVV10", "starting_structure": "a calculated one from the Materials Project"}, "values": {"sites": {"Li1": {"Vzz_1e21_V_per_m2": 0.24, "asymmetry": 0.24, "Vzz_axis": "along c", "isotope": "7Li", "quadrupole_coupling_size_MHz": 0.228, "highest_NQR_line_MHz": 0.115}, "Li2": {"Vzz_1e21_V_per_m2": -0.011, "asymmetry": 0.1, "Vzz_axis": "along c", "isotope": "7Li", "quadrupole_coupling_size_MHz": 0.01, "highest_NQR_line_MHz": 0.005}, "Ba1": {"Vzz_1e21_V_per_m2": -4.71, "asymmetry": 0.77, "isotope": "137Ba", "quadrupole_coupling_size_MHz": 26.9, "highest_NQR_line_MHz": 14.7}, "Ba2": {"Vzz_1e21_V_per_m2": 6.9, "asymmetry": 0.36, "isotope": "137Ba", "quadrupole_coupling_size_MHz": 39.4, "highest_NQR_line_MHz": 20.1}, "Cd1": {"Vzz_1e21_V_per_m2": 2.63, "asymmetry": 0.69}, "Cd2": {"Vzz_1e21_V_per_m2": 10.6, "asymmetry": 0.22}, "P1": {"Vzz_1e21_V_per_m2": -5.2, "asymmetry": 0.77}, "P2": {"Vzz_1e21_V_per_m2": -4.9, "asymmetry": 0.3}, "P3": {"Vzz_1e21_V_per_m2": 10.7, "asymmetry": 0.61}, "P4": {"Vzz_1e21_V_per_m2": -4.19, "asymmetry": 0.05}}}, "ground_state": {"method": "r²SCAN+rVV10", "program": "dft", "energy_above_hull_meV_per_atom": 0, "magnetic_order": "none"}, "notes_on_the_results": {"notes": ["The remaining notes are on the crystal's structure and ground state.", "At its size, the gap in r²SCAN+rVV10 is typically 20 to 40% too narrow, by our tests, and can be under half the real one."]}, "run_times": {"this_property": ["r²SCAN+rVV10 single point with electric field gradients (30 atoms, 80 k-points): 24 s on 16 vCPUs (AMD EPYC)."]}}